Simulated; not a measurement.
{"formula": "NiFe2(PO4)2", "space_group": "P2_1", "property": "refractive index and optical absorption", "method": {"name": "r²SCAN+U by independent particles, moved to HSE06's gap, without excitons, local fields, phonons or spin–orbit coupling", "program": "dft", "known_error": "We have no test on magnets, and in our tests on 54 other crystals with direct gaps over 1.2 eV, it missed the refractive index measured below the gap by 3% on average."}, "notes": ["In a magnet one shift for all transitions is crude, and those within an ion's own shell, which colour many such crystals, are missing.", "The onsets share the error of HSE06's gap. In our tests on 44 magnetic insulators of 3d metals, HSE06 missed the measured gap, mostly an edge of absorption, by 0.7 eV on average, and was usually too wide.", "Coordinates of k are in the reciprocal axes of the conventional cell.", "The remaining notes are on the crystal's structure and ground state.", "In our tests on oxides, the gap in r²SCAN with a U missed measured ones by 0.5 eV on average, and was about as often too wide as too narrow.", "r²SCAN+U can choose the wrong magnetic order, or give one to a crystal that really has none."], "caution": "The crystal's structure or ground state is in some doubt; see the notes after the results.", "values": {"refractive_index_at_long_wavelengths": 1.75, "electronic_permittivity": 3.07, "refractive_index_at_589_nm": 1.78, "refractive_index_at_589_nm_by_polarisation": {"at 37° from a": 1.75, "at 36° from c": 1.79, "along b": 1.79}, "birefringence_at_long_wavelengths": 0.043, "birefringence_at_589_nm": 0.044, "abbe_number": 45, "onset_of_direct_absorption_at_1_per_μm_eV": 3.65, "onset_above_band_gap_eV": 0.28, "onset_of_direct_absorption_at_10_per_μm_eV": 5.5, "direct_absorption_at_589_nm_per_μm": 0, "efficiency_of_an_ideal_solar_cell_0.5_μm_thick_by_direct_absorption_percent": 0.6}, "structure": {"cell": {"a": 5.957, "b": 4.794, "c": 10.302, "beta": 91.1}, "sites": [["Ni", "2a", 0.2413, 0, 0.0258], ["Fe", "2a", 0.2364, 0.5227, 0.5301], ["Fe", "2a", 0.4958, 0.0068, 0.7542], ["P", "2a", 0.2495, 0.437, 0.8534], ["P", "2a", 0.2611, 0.074, 0.3445], ["O", "2a", 0.0536, 0.3186, 0.9308], ["O", "2a", 0.0676, 0.1867, 0.4259], ["O", "2a", 0.2504, 0.3258, 0.7134], ["O", "2a", 0.257, 0.1873, 0.2047], ["O", "2a", 0.2669, 0.7562, 0.8574], ["O", "2a", 0.2781, 0.7557, 0.3491], ["O", "2a", 0.4603, 0.2881, 0.9194], ["O", "2a", 0.4719, 0.2206, 0.4095]], "relaxed_in": "r²SCAN+U (U = 2.4 eV on Ni and 2.5 eV on Fe)", "starting_structure": "a calculated one from the Materials Project"}, "ground_state": {"method": "r²SCAN+U", "program": "dft", "energy_above_hull_meV_per_atom": 15, "magnetic_order": "antiferromagnetic"}, "notes_on_the_results": {"notes": ["Every transition is moved up by 0.75 eV, which makes the least direct gap 3.37 eV, as in HSE06. That is also its band gap.", "The transition across r²SCAN+U's least direct gap, at the zone-boundary point k = (0.5, 0.5, 0), is forbidden or nearly so: its Kane energy 2|p|²/m is under 0.01 eV. No transition at that point up to 3.0 eV higher has a mean Kane energy of 1 eV.", "Some polarisation reaches 1 per μm at 3.63 eV, and each has done so by 3.94 eV. But they don't all reach it at once until 4.73 eV.", "The remaining notes are on the crystal's structure and ground state.", "The crystal lies 15 meV per atom above another structure of this formula, one from the Materials Project in space group P2_1/c."]}, "run_times": {"this_property": ["HSE06 single point with band energies (26 atoms, 30 k-points, bands at 6 k-points, spin-polarised): 2.5 min on 16 vCPUs (AMD EPYC).", "r²SCAN+U single point with independent-particle optics (26 atoms, 128 k-points, 207 bands, k·p interpolation between the k-points, spin-polarised): 4.4 min on 16 vCPUs (AMD EPYC).", "r²SCAN+U single point with independent-particle optics (26 atoms, 128 k-points, 1 k-point for the optics, 69 empty bands, spin-polarised): 4.0 min on 16 vCPUs (AMD EPYC).", "Together these used 2.9 vCPU-hours."]}}